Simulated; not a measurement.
{"formula": "Zr5Sn3", "space_group": "P6_3/mcm", "property": "surface energy and work function", "of": {"face": "(1 0 -1 1)", "termination": "half a plane of Zr, with Sn at 0.64 Å beneath it as cut"}, "method": {"name": "r²SCAN on a slab", "program": "dft", "known_error": "In our r²SCAN tests, work functions were 0.2 eV too low on average and up to 0.7 (37 faces of 16 crystals), and five elements' mean surface energies within 21% of measurement; compounds' are untested."}, "notes": ["The surface stress is rough: in our test on one face of a metal, it went from 0.8 to 1.9 N/m with the mesh and the thickness.", "The cut leaves half of one plane on each side, and a face that ends in a whole plane can have very different values.", "The cut breaks 22.5 Zr–Sn (2.92 to 3.14 Å), 22.5 Zr–Zr (2.90 to 3.59 Å) and 3.8 Sn–Sn (3.44 Å) bonds per nm², for the two new faces together.", "The slab is bare and stoichiometric. A learned potential (PET-OMat) chose its cut and starting positions, from which r²SCAN relaxed it. A reconstruction may have been missed, and no other thickness was tried.", "The values leave out spin–orbit coupling."], "values": {"surface_energy_J_per_m2": 1.73, "work_function_eV": 3.6, "tensile_surface_stress_averaged_over_directions_N_per_m": 1.1, "outer_atoms_move_out_from_slab_middle_A": {"Zr": -0.68}}, "structure": {"cell": {"a": 8.521, "c": 5.795}, "sites": [["Zr", "4d", "1/3", "2/3", 0], ["Zr", "6g", 0.2484, 0, 0.25], ["Sn", "6g", 0.6089, 0, 0.25]], "relaxed_in": "r²SCAN", "starting_structure": "a calculated one from the Materials Project", "slab": {"atoms": 48, "thickness_A": 13.7, "surface_cell": {"a": 8.52, "b": 10.31, "gamma": 65.6}}}, "ground_state": {"method": "r²SCAN", "program": "dft", "energy_above_hull_meV_per_atom": 0, "magnetic_order": "none"}, "notes_on_the_results": {"notes": ["Another cut of this face gives 1.72 J/m², as the mean of its two sides."]}, "run_times": {"this_property": ["The learned potential PET-OMat, first guess at the structure, which DFT may not use (16 atoms): 9 s on 4 vCPUs (AMD EPYC).", "The learned potential PET-OMat, screening and relaxations of candidate slabs, 3 runs (at most 112 atoms): from 44 s (1 face) to 3.5 min (11 faces) on 16 vCPUs (Intel Xeon), summing to 5.1 min.", "r²SCAN relaxation in a fixed cell, 5 runs (cell with vacuum): from 28 s (32 atoms, 25 k-points, 7 steps) to 4.0 min (48 atoms, 20 k-points, 6 steps) on 16 vCPUs, summing to 8.0 min.", "r²SCAN single point, 8 runs: from 17 s (16 atoms, 588 k-points) to 2.5 min (48 atoms, 42 k-points, cell with vacuum) on 16 vCPUs (AMD EPYC), summing to 7.2 min.", "Together these used 5.4 vCPU-hours.", "These runs were for 5 cuts of its faces together."]}}